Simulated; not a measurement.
{"formula": "Ba2CuMgMn2F14", "space_group": "P-1", "property": "Bader charges", "method": {"name": "r²SCAN+U (U = 3 eV on Cu and 1.7 eV on Mn), with Bader's analysis of the density", "program": "our DFT code", "known_error": "In our tests on over 100 crystals, our DFT code's and VASP's mean charges of an element differed by 0.01 e in the median, and by about 0.3 e at most, in perchlorates, where our DFT code's match a calculation with all the electrons."}, "notes": ["Sites are numbered by element in the order of the structure's list, and are given only where an element's atoms differ by 0.05 e or more.", "A Bader charge is not an oxidation state: in a salt it's usually smaller, and in an alloy it also counts how the atoms share the space.", "Our own script averages the atoms' charges, and gives any maximum of the density on a bond between two like atoms of a non-metal or metalloid to those atoms.", "The remaining notes are on the crystal's structure and ground state.", "In our tests on five chlorides and bromides, the gap in r²SCAN with a U was up to 1.5 eV too narrow. We have tested no fluoride, whose gap may be several eV too narrow.", "r²SCAN+U can choose the wrong magnetic order, or give one to a crystal that really has none.", "Where Cu is beyond divalent, the gap and the moments can be false: r²SCAN with a U gave both to LaCuO₃, whose films are paramagnetic metals (Wang et al., arXiv:2504.07369, 2025)."], "caution": "The crystal's structure or ground state is in some doubt; see the notes after the results.", "values": {"mean_charges_e": {"Ba": 1.76, "Cu": 1.43, "Mg": 1.82, "Mn": 2.04, "F": -0.78}, "charges_of_unlike_sites_e": {"F1": -0.8, "F2": -0.77, "F3": -0.8, "F4": -0.85, "F5": -0.8, "F6": -0.72, "F7": -0.76, "F8": -0.73, "F9": -0.78, "F10": -0.77, "F11": -0.77, "F12": -0.75, "F13": -0.74, "F14": -0.81}, "mean_basin_volumes_Å3": {"Ba": 23.2, "Cu": 9.2, "Mg": 5.0, "Mn": 7.4, "F": 13.4}}, "structure": {"cell": {"a": 5.262, "b": 7.287, "c": 14.592, "alpha": 87.02, "beta": 89.92, "gamma": 70.56}, "sites": [["Ba", "2i", 0.2431, 0.3721, 0.3736], ["Ba", "2i", 0.3755, 0.3642, 0.8774], ["Cu", "1a", 0, 0, 0], ["Cu", "1b", 0, 0, 0.5], ["Mg", "2i", 0.0301, 0.0305, 0.7504], ["Mn", "2i", 0.3709, 0.2393, 0.1276], ["Mn", "2i", 0.3925, 0.2315, 0.6243], ["F", "2i", 0.0257, 0.0811, 0.3737], ["F", "2i", 0.0912, 0.271, 0.5438], ["F", "2i", 0.0969, 0.206, 0.2088], ["F", "2i", 0.0979, 0.3004, 0.7288], ["F", "2i", 0.1146, 0.8871, 0.1223], ["F", "2i", 0.1531, 0.4832, 0.0902], ["F", "2i", 0.2368, 0.1438, 0.0117], ["F", "2i", 0.3399, 0.4907, 0.5985], ["F", "2i", 0.3446, 0.7772, 0.2863], ["F", "2i", 0.3622, 0.7162, 0.9533], ["F", "2i", 0.3727, 0.8359, 0.4911], ["F", "2i", 0.3831, 0.9959, 0.8339], ["F", "2i", 0.4073, 0.9837, 0.6584], ["F", "2i", 0.4775, 0.6382, 0.7727]], "relaxed_in": "r²SCAN+U (U = 3 eV on Cu and 1.7 eV on Mn)", "starting_structure": "a calculated one from the Materials Project"}, "ground_state": {"method": "r²SCAN+U", "program": "our DFT code", "energy_above_hull_meV_per_atom": 26, "magnetic_order": "ferrimagnetic", "kind_of_order_is_decided_in_this_method": false}, "notes_on_the_results": {"notes": ["The remaining notes are on the crystal's structure and ground state.", "The crystal's relaxation began in space group P1 with 40 atoms in the primitive cell, and ended within 0.03 Å of the higher symmetry of space group P-1.", "The magnetic order is undecided, since the lowest states are too close to rank with confidence."]}, "run_times": {"this_property": ["Our DFT code, r²SCAN+U single point with Bader charges (40 atoms, 112 k-points, spin-polarised): 7.6 min on 16 vCPUs (AMD EPYC)."]}}